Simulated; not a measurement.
{"formula": "La3RuCu", "space_group": "C2/m", "property": "Bader charges", "method": {"name": "r²SCAN, with Bader's analysis of the density", "program": "our DFT code", "known_error": "In our tests on over 100 crystals, our DFT code's and VASP's mean charges of an element differed by 0.01 e in the median, and by about 0.3 e at most, in perchlorates, where our DFT code's match a calculation with all the electrons."}, "notes": ["Sites are numbered by element in the order of the structure's list, and are given only where an element's atoms differ by 0.05 e or more.", "A Bader charge is not an oxidation state: in a salt it's usually smaller, and in an alloy it also counts how the atoms share the space.", "Our own script averages the atoms' charges, and gives any maximum of the density on a bond between two like atoms of a non-metal or metalloid to those atoms.", "Electrons between the atoms, as in an electride, count as an atom's unless the density has a maximum there."], "structure": {"cell": {"a": 10.761, "b": 6.608, "c": 8.533, "beta": 117.81}, "sites": [["La", "4i", 0.0432, 0, 0.2811], ["La", "4i", 0.3034, 0, 0.1336], ["La", "4i", 0.3218, 0, 0.7074], ["Ru", "4g", 0, 0.2577, 0], ["Cu", "4h", 0, 0.319, 0.5]], "relaxed_in": "r²SCAN", "starting_structure": "a calculated one from the Alexandria database"}, "values": {"mean_charges_e": {"La": 0.94, "Ru": -1.66, "Cu": -1.17}, "charges_of_unlike_sites_e": {"La1": 0.79, "La2": 1.13, "La3": 0.9}, "mean_basin_volumes_Å3": {"La": 26.8, "Ru": 27.4, "Cu": 26.4}}, "ground_state": {"method": "r²SCAN", "program": "our DFT code", "energy_above_hull_meV_per_atom": 70, "magnetic_order": "none"}, "run_times": {"this_property": ["Our DFT code, r²SCAN single point with Bader charges (10 atoms, 360 k-points): 24 s on 16 vCPUs (Intel Xeon)."]}}